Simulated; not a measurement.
{"formula": "Gd2AlGe2", "space_group": "C2/c", "property": "surface energy and work function", "of": {"face": "(0 0 1)", "termination": "half a plane of Al, with Gd at 0.77 Å beneath it as cut"}, "method": {"name": "r²SCAN on a slab", "program": "dft", "known_error": "In our r²SCAN tests on four faces of Fe and Ni, work functions were 0.25 to 1.0 eV too low, and Fe's mean surface energy matched measurement; other magnets' are untested."}, "notes": ["The slab was started in the crystal's magnetic order, and no other was tried at the face.", "The surface stress is rough: in our test on one face of a metal, it went from 0.8 to 1.9 N/m with the mesh and the thickness.", "The moments are sizes, for each element's outermost atoms, however deep those lie. Each is within a sphere whose radius is about 0.4 of its atom's shortest bond, so a change in that bond at the face changes the value by that alone.", "The cut leaves half of one plane on each side, and a face that ends in a whole plane can have very different values.", "The cut breaks 13.8 Gd–Ge (3.06 to 3.07 Å), 10.4 Gd–Al (3.25 to 3.50 Å), 10.4 Gd–Gd (3.65 to 3.71 Å) and 6.9 Al–Ge (2.63 to 2.68 Å) bonds per nm², for the two new faces together.", "The slab is bare and stoichiometric. A learned potential (PET-OMat, with Tb for Gd) chose its cut and starting positions, from which r²SCAN relaxed it. A reconstruction may have been missed, and no other thickness was tried.", "The remaining notes are on the crystal's structure and ground state.", "r²SCAN can choose the wrong magnetic order in a metal."], "values": {"surface_energy_J_per_m2": 1.28, "work_function_eV": 3.25, "tensile_surface_stress_averaged_over_directions_N_per_m": 1.3, "outer_atoms_move_out_from_slab_middle_A": {"Al": -0.14}, "moment_within_spheres_of_topmost_atoms_μB": {"Gd": 7.19}, "their_moment_within_spheres_in_the_crystal_μB": {"Gd": 7.21}}, "structure": {"cell": {"a": 10.205, "b": 5.667, "c": 7.755, "beta": 104.97}, "sites": [["Gd", "8f", 0.1456, 0.1289, 0.1476], ["Al", "4e", 0, 0.659, 0.25], ["Ge", "8f", 0.1366, 0.3716, 0.4981]], "relaxed_in": "r²SCAN", "starting_structure": "a measured one from the Crystallography Open Database", "slab": {"atoms": 40, "thickness_A": 15.0, "surface_cell": {"a": 5.67, "b": 10.21, "gamma": 90.0}}}, "ground_state": {"method": "r²SCAN", "program": "dft", "energy_above_hull_meV_per_atom": 0, "magnetic_order": "ferromagnetic"}, "notes_on_the_results": {"notes": ["Another cut of this face gives 1.31 J/m², as the mean of its two sides."]}, "run_times": {"this_property": ["The learned potential PET-OMat, first guess at the structure, which DFT may not use (10 atoms): 9 s on 4 vCPUs (AMD EPYC).", "The learned potential PET-OMat, screening and relaxations of candidate slabs, 3 runs (at most 96 atoms): from 34 s (1 face) to 3.0 min (15 faces) on 16 vCPUs (AMD EPYC), summing to 4.2 min.", "r²SCAN relaxation in a fixed cell, 5 runs (spin-polarised, cell with vacuum): from 78 s (30 atoms, 35 k-points, 5 steps) to 4.6 min (40 atoms, 28 k-points, 5 steps) on 16 vCPUs (AMD EPYC), summing to 13 min.", "r²SCAN single point, 9 runs (spin-polarised): from 53 s (10 atoms, 900 k-points) to 4.1 min (40 atoms, 60 k-points, cell with vacuum) on 16 vCPUs (AMD EPYC), summing to 22 min.", "Together these used 11 vCPU-hours.", "These runs were for 5 cuts of its faces together."]}}